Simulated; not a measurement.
{"formula": "BaSr2Ge3S9", "space_group": "P-1", "property": "relaxed structure and formation energy", "method": {"name": "r²SCAN+rVV10", "program": "dft", "known_error": "On compounds with a large volume per atom in our tests, it missed measured formation enthalpies by 0.06 eV per atom and volumes by 1.7% on average. Its competing phases and elements may have used any of our builds. Put on one zero, their energies agreed within 0.13 meV per atom in nine of ten, but about one magnetic run in fifty ended in another state."}, "notes": ["A learned potential took the relaxation's first steps, and DFT finished it. No distortion of lower symmetry was looked for, except any that an order of spins or orbitals brings, so the crystal may be unstable against one.", "The hull is built from a list of measured and predicted phases of these elements, in the same method. Most of those were relaxed by a learned potential and then loosely by DFT, which in a few left the potential's cell as it was.", "A label such as Sr1 counts that element's sites, in the structure's order.", "Our list of phases has no other structure of this formula, so none was compared.", "The gap in r²SCAN+rVV10 is typically 20 to 30% too narrow, by our tests."], "structure": {"cell": {"a": 8.425, "b": 8.426, "c": 11.909, "alpha": 91, "beta": 109.08, "gamma": 103.39}, "sites": [["Ba", "2i", 0.1503, 0.0808, 0.3532], ["Sr", "2i", 0.2269, 0.5753, 0.6932], ["Sr", "2i", 0.2451, 0.2477, 1.001], ["Ge", "2i", 0.2528, 0.7697, 0.0379], ["Ge", "2i", 0.2954, 0.5602, 0.3154], ["Ge", "2i", 0.3603, 0.0896, 0.6967], ["S", "2i", 0.0657, 0.8734, 0.9091], ["S", "2i", 0.1083, 0.6463, 0.1562], ["S", "2i", 0.1492, 0.456, 0.4277], ["S", "2i", 0.1852, 0.8766, 0.5787], ["S", "2i", 0.2001, 0.2311, 0.7416], ["S", "2i", 0.3677, 0.6089, 0.9654], ["S", "2i", 0.4002, 0.371, 0.2615], ["S", "2i", 0.4539, 0.995, 0.1462], ["S", "2i", 0.4818, 0.7965, 0.4151]], "relaxed_in": "r²SCAN+rVV10", "before_relaxation": {"source": "a guess, made by putting other elements into another crystal's structure, and relaxing or resizing it with learned potentials", "space_group": "P-1", "cell": {"a": 8.541, "b": 8.543, "c": 12.046, "alpha": 90.08, "beta": 109.61, "gamma": 103.96}, "sites": [["Ba", "2i", 0.1411, 0.0925, 0.3574], ["Sr", "2i", 0.2361, 0.5727, 0.6876], ["Sr", "2i", 0.244, 0.2476, 0.9999], ["Ge", "2i", 0.2544, 0.768, 0.0335], ["Ge", "2i", 0.2909, 0.5587, 0.3098], ["Ge", "2i", 0.3608, 0.0942, 0.7004], ["S", "2i", 0.0677, 0.8771, 0.912], ["S", "2i", 0.1103, 0.6431, 0.1499], ["S", "2i", 0.1429, 0.4623, 0.4215], ["S", "2i", 0.194, 0.8815, 0.5822], ["S", "2i", 0.1961, 0.2291, 0.7398], ["S", "2i", 0.3645, 0.6096, 0.9598], ["S", "2i", 0.3914, 0.368, 0.2604], ["S", "2i", 0.4578, 0.9885, 0.1419], ["S", "2i", 0.4851, 0.7865, 0.4103]]}}, "values": {"formation_energy_eV_per_atom": -1.311, "energy_above_hull_meV_per_atom": 0, "cohesive_energy_eV_per_atom": 4.38, "band_gap_eV": 2.7, "gap_is_direct": false, "least_direct_gap_eV": 2.73, "density_g_per_cm3": 3.52, "volume_Å3_per_atom": 25.78, "magnetic_order": "none", "dimensions_of_bonding": 3, "is_polar": false, "nearest_neighbours_Å": {"Ge–S": 2.15, "Sr–S": 2.93, "Ba–S": 3.14}, "neighbours": {"Ba": "8 S (7 at 3.14 to 3.33 and 1 at 3.99 Å) and 1 Ge at 3.88 Å [2 more S at 4.19 to 4.25 Å]", "Sr1": "6 S at 2.93 to 3.11 Å", "Sr2": "8 S at 2.98 to 3.29 Å", "Ge1, Ge2 and Ge3": "4 S at 2.15 to 2.29 Å [GeS₄ tetrahedron, angles 102 to 118°]", "S1, S3, S5 and S7": "1 Ge at 2.17 Å, 2 Sr at 2.93 to 3.17 Å and 1 Ba at 3.14 to 3.32 Å", "S2 and S8": "2 Ge at 2.26 to 2.29 Å (108 to 110° apart) and 1 Sr at 3.24 to 3.29 Å", "S4": "1 Ge at 2.17 Å, 1 Sr at 2.94 Å and 2 Ba at 3.18 and 3.28 Å", "S6": "1 Ge at 2.15 Å and 3 Sr (1 at 3.05, 1 at 3.06 and 1 at 3.09 Å)", "S9": "2 Ge at 2.25 and 2.26 Å (109° apart) and 2 Ba at 3.33 and 3.99 Å"}, "shortest_distances_of_other_pairs_Å": {"Ge–Ge": 3.66}, "lowest_mixture_of_other_formulas": [{"formula": "BaGe2S5", "space_group": "Fd-3m", "share_of_atoms": 0.533, "formation_energy_eV_per_atom": -1.003, "structure_is_from": "the Materials Project"}, {"formula": "Sr2GeS4", "space_group": "P2_1/m", "share_of_atoms": 0.467, "formation_energy_eV_per_atom": -1.655, "structure_is_from": "the Materials Project"}], "energy_above_that_mixture_meV_per_atom": -4}, "notes_on_the_results": {"notes": ["Through its 8 S, Ba shares edges with 2 Ba, 3 Sr and 3 Ge, and corners with 4 Sr and 4 Ge. Through its 6 S, Sr1 shares edges with 1 Ba and 3 Sr, and corners with 4 Ba and 6 Ge. Through its 8 S, Sr2 shares edges with 2 Ba, 4 Sr and 2 Ge, and corners with 6 Ge. Through its 4 S, Ge1 shares edges with 2 Sr, and corners with 1 Ba, 3 Sr and 2 Ge (Ge–S–Ge 108 to 110°). Through its 4 S, Ge2 shares an edge with 1 Ba, and corners with 2 Ba, 5 Sr and 2 Ge (Ge–S–Ge 109 to 110°). Through its 4 S, Ge3 shares edges with 2 Ba, and corners with 1 Ba, 4 Sr and 2 Ge (Ge–S–Ge 108 to 109°).", "The formation energy is relative to bcc Ba, fcc Sr (ferromagnetic in r²SCAN+rVV10, unlike the real metal; the moments lower that metal by about 8 meV per Sr atom), diamond Ge and orthorhombic S₈.", "No moments survive from a start with parallel spins.", "The band gap is indirect, from the zone-boundary point k = (0, 0, 0.5) to a point near k = (−0.34, 0.34, 0.4). The least direct gap lies at Γ. Here k is in the reciprocal axes of the conventional cell."]}, "run_times": {"relaxation_and_ground_state": ["The learned potential PET-MAD, first guess at the structure, which DFT may not use (30 atoms): 12 s on 4 vCPUs (Intel Xeon).", "r²SCAN+rVV10 single point, 2 runs (30 atoms): 19 s (18 k-points, spin-polarised) and 26 s (60 k-points) on 16 vCPUs (AMD EPYC).", "r²SCAN+rVV10 relaxation (30 atoms, 18 k-points, 7 steps): 41 s on 16 vCPUs (AMD EPYC).", "r²SCAN+rVV10 single point with band energies, 3 runs (30 atoms, 18 k-points): from 30 s (bands at 59 k-points) to 48 s (bands at 96 k-points) on 16 vCPUs (AMD EPYC), summing to 2.1 min.", "Together these used 57 vCPU-minutes."]}}